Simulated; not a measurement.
{"formula": "Li5Au2Tl", "space_group": "I4/mmm", "property": "electric field gradients and quadrupole couplings", "method": {"name": "r²SCAN", "program": "dft", "known_error": "These runs use's own PAW data, which differ from the ground state's."}, "notes": ["The gradients are for atoms at rest. Vzz is the tensor's principal value of largest size. A coupling is the size of eQVzz/h, for the isotope's tabulated quadrupole moment Q (Stone, IAEA, INDC(NDS)-0833, 2021). A site's number counts its element's sites in the structure's order.", "Spin–orbit coupling is left out, which can move the gradients at and beside Au and Tl. In our tests it moved some heavy elements' by next to nothing, and Bi's in Bi₂Se₃ by over half."], "caution": "Some of these results are doubtful; see the notes after them.", "structure": {"cell": {"a": 4.311, "c": 14.401}, "sites": [["Li", "2a", 0, 0, 0], ["Li", "8g", 0, 0.5, 0.1419], ["Au", "4e", 0, 0, 0.2486], ["Tl", "2b", 0, 0, 0.5]], "relaxed_in": "r²SCAN", "starting_structure": "a calculated one from the Alexandria database"}, "values": {"sites": {"Li1": {"Vzz_1e21_V_per_m2": 0.06, "asymmetry": 0.0, "isotope": "7Li", "quadrupole_coupling_size_MHz": 0.058, "highest_NQR_line_MHz": 0.029}, "Li2": {"Vzz_1e21_V_per_m2": 0.0}, "Au": {"Vzz_1e21_V_per_m2": 7.26, "asymmetry": 0.0, "Vzz_axis": "along c", "isotope": "197Au", "quadrupole_coupling_size_MHz": 96.0, "highest_NQR_line_MHz": 48.0}, "Tl": {"Vzz_1e21_V_per_m2": null}}}, "ground_state": {"method": "r²SCAN", "program": "dft", "energy_above_hull_meV_per_atom": 16, "magnetic_order": "none"}, "notes_on_the_results": {"notes": ["In 10²¹ V/m², Vzz comes out as +1.03 (asymmetry 0.00) at Tl. That isn't given as a value, since it changes much with the k-points.", "By Löwdin's projections in the DFT code, Au's d orbitals hold 9.84 electrons, and dxy + dx²−y² − (dxz + dyz)/2 − dz² is −0.01, with z along the axis of Vzz. These counts move charge from anions to cations, so they compare only between sites with like neighbours, and to about 0.03 electron. A positive imbalance makes Vzz more positive, but uneven p orbitals, which aren't counted, often outweigh it.", "At Li2, Vzz is under 0.005 in size, and is counted as zero.", "The gradient at Au is less sure than the known error says. Those of linear gold(I) were 11 to 38% too small, and those of square-planar gold(III) up to 1.9 mm/s off, most of all where the measured one is near zero.", "At Li1, a coarser mesh of k-points may change the gradient by up to a quarter, or by 0.04 × 10²¹ V/m² where it is small."]}, "run_times": {"this_property": ["r²SCAN single point with electric field gradients (8 atoms, 3,087 k-points): 69 s on 4 vCPUs (Intel Xeon).", "r²SCAN single point with electric field gradients on a coarser k-mesh as a check (8 atoms, 1,728 k-points): 23 s on 4 vCPUs (Intel Xeon).", "r²SCAN single point (8 atoms, 800 k-points): 16 s on 4 vCPUs (Intel Xeon).", "Together these used 7.2 vCPU-minutes."]}}